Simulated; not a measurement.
{"formula": "AlTa6C3S6", "space_group": "C2/m", "property": "electric field gradients and quadrupole couplings", "method": {"name": "r²SCAN", "program": "dft", "known_error": "In our tests on 74 crystals, 83 quadrupole couplings of various elements lay typically 10% from the measured ones, and within 25% four times in five, though small ones can be far off."}, "notes": ["The gradients are for atoms at rest. Vzz is the tensor's principal value of largest size. A coupling is the size of eQVzz/h, for the isotope's tabulated quadrupole moment Q (Stone, IAEA, INDC(NDS)-0833, 2021). A site's number counts its element's sites in the structure's order.", "Spin–orbit coupling is left out, which can move the gradients at and beside Ta. In our tests it moved some heavy elements' by next to nothing, and Bi's in Bi₂Se₃ by over half."], "caution": "Some of these results are doubtful; see the notes after them.", "structure": {"cell": {"a": 5.757, "b": 9.972, "c": 8.714, "beta": 102.9}, "sites": [["Al", "2a", 0, 0, 0], ["Ta", "4i", 0.1207, 0, 0.373], ["Ta", "8j", 0.1231, 0.3345, 0.3675], ["C", "2d", 0, 0.5, 0.5], ["C", "4h", 0, 0.1711, 0.5], ["S", "4i", 0.275, 0, 0.8291], ["S", "8j", 0.2221, 0.1653, 0.1737]], "relaxed_in": "r²SCAN", "starting_structure": "a guess, made by putting other elements into another crystal's structure, and relaxing or resizing it with learned potentials"}, "values": {"sites": {"Al": {"Vzz_1e21_V_per_m2": 0.07, "asymmetry": 0.38, "Vzz_axis": "along b", "isotope": "27Al", "quadrupole_coupling_size_MHz": 0.232, "highest_NQR_line_MHz": 0.068}, "Ta1": {"Vzz_1e21_V_per_m2": -2.88, "asymmetry": 0.32, "isotope": "181Ta", "quadrupole_coupling_size_MHz": 221, "highest_NQR_line_MHz": 46.8}, "Ta2": {"Vzz_1e21_V_per_m2": -1.36, "asymmetry": 0.83, "isotope": "181Ta", "quadrupole_coupling_size_MHz": 104, "highest_NQR_line_MHz": 20.6}, "C1": {"Vzz_1e21_V_per_m2": 0.31, "asymmetry": 0.74}, "C2": {"Vzz_1e21_V_per_m2": 0.32, "asymmetry": 0.43}, "S1": {"Vzz_1e21_V_per_m2": 4.3, "asymmetry": 0.42, "isotope": "33S", "quadrupole_coupling_size_MHz": 7.22, "highest_NQR_line_MHz": 3.71}, "S2": {"Vzz_1e21_V_per_m2": 4.33, "asymmetry": 0.35, "isotope": "33S", "quadrupole_coupling_size_MHz": 7.27, "highest_NQR_line_MHz": 3.71}}}, "ground_state": {"method": "r²SCAN", "program": "dft", "energy_above_hull_meV_per_atom": 23, "magnetic_order": "none"}, "notes_on_the_results": {"notes": ["By Löwdin's projections, Al's p orbital along the axis of Vzz holds 0.58 electrons, and the two across it 0.59 each on average. These counts move charge from anions to cations, so they compare only between sites with like neighbours, and to about 0.03 electron. In our tests an imbalance of under 0.2 electron followed the gradient poorly.", "At Ta1, Ta2, C1, C2, S1 and S2, a coarser mesh of k-points may change the gradient by up to a quarter, or by 0.04 × 10²¹ V/m² where it is small.", "Where the asymmetry is near 1, Vzz's sign and axis say little."]}, "run_times": {"this_property": ["r²SCAN single point with electric field gradients, 2 runs (16 atoms): 14 s (375 k-points) and 21 s (847 k-points) on 16 vCPUs (AMD EPYC).", "r²SCAN single point (16 atoms, 375 k-points): 18 s on 16 vCPUs (AMD EPYC).", "Together these used 14 vCPU-minutes."]}}